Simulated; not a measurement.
{"material": "amorphous In₂O₃", "defect": "Ga in place of In", "method": "These results are calculated by density functional theory, in the hybrid HSE06 unless a key names another functional. The film is modelled by 6 periodic cells, with no surface, which were chosen from 8 for a low energy and a wide gap. First the learned potential PET-MAD-S 1.6 quenched them from the melt at about 60 K/ps, with springs to keep hot anions from pairing. r²SCAN then aged each by keeping whichever of over 100 local disturbances lowered it, and r²SCAN+rVV10 relaxed it to zero stress. Plain r²SCAN then relaxed its atoms once more. Each site is a random In atom of a cell. The film only relaxes about the defect, and isn't melted or annealed with it, so an impurity that was there during growth may be bonded otherwise. Our plane-wave PAW DFT code relaxed each charge at fixed volume and spin, first in r²SCAN (500 eV) from distorted starts and from the neighbouring charges' structures, and then in HSE06 (450 eV) from the best of those, at the k-point (¼, ¼, ¼), with Γ too for the band edges. Spin–orbit coupling and zero-point motion are left out. Charged cells have Kumagai and Oba's correction, and vertical levels that of Gake et al., both in our own code, with the film's dielectric constants from perturbation theory in r²SCAN, at Γ in one to three of its cells.", "known_error": "In our tests, mostly on vacancies, H and main-group guests in oxides and nitrides, a site's thermodynamic level in HSE06 moved by 0.05 eV in VASP at the same structures (root mean square), by 0.2 in a cell four times as large, and by 0.2 with 60% more starts, which moved a mean of six sites by 0.1. Most hardly moved, and a few by 1 eV or more. Those starts moved HSE06's vertical levels by 0.4 eV, and formation energies in both HSE06 and r²SCAN by 0.2, apart from two sites in Si₃N₄. Where we compared them, HSE06's gaps of such cells lay from about 1.5 eV under measured ones (SiO₂ and AlN) to about 1 over (Nb₂O₅), so whether a level near an edge is in a real film's gap isn't settled.", "check_against_measurements": "In HSE06, eleven vertical levels in amorphous oxides were 0.9 eV from measured absorption, photoemission and detrapping energies (root mean square), which misses our bar of 0.6, though an absorption also has the attraction that these leave out. The error in a change was 1.2 eV, against 2.1 for predicting none. HSE06's thermodynamic levels in two silicate glasses failed against redox potentials in melts: under 80% of pairs were in order, and changes were worse than predicting none. A melt compensates each charge and these cells don't, and the errors follow the defect's charge, by about 1 eV for each unit.", "definitions": "A level is the Fermi level at which two relaxed charges are equal in energy, whatever barrier lies between them. A vertical level keeps the atoms of its first charge, and has no attraction between electron and hole. Each method's edges are its own highest filled and lowest empty levels of the same cell with nothing added. They can be tail states, and they and the film's own traps can lie on the miscoordinated atoms that a fast quench leaves. U is the level at which a charge gains an electron less that at which it loses one. It is given only at sites where every carrier is on or beside the defect, and the spin on the Ga changes in both steps with no bond between anions made or broken, so its mean needn't be the difference of the mean levels. A carrier counts as spread if under about half of it lies in a sphere of 15 atoms' volume. So small a cell can't hold a shallow, hydrogen-like state. A state with no unpaired electron is spin-restricted. Each method has its own state of each charge, which is the lowest that it found, except that one with a spread carrier has to be 0.7 eV lower to count, and one with a carrier trapped elsewhere 0.5 eV. Charges that weren't tried can be lower, as the film itself can trap further carriers. A bond is any contact within 0.45 Å of the covalent radii's sum that no third atom bridges at over 80°. Formation energies have the Fermi level at the method's own valence edge, and exchange atoms with α-Ga and tetragonal In. They leave out what the glass itself gained, where undoing the defect shows a gain. If the Ga held all the change, its formal valence would be the charge plus 3. An atom's spin or share is that in its Voronoi cell.", "charges_tried": ["+1", "0", "−1", "−2"], "site": "3 of 6", "place_angstrom": [0.74, 6.39, 1.38], "bonds_of_the_In_that_was_there_in_r2scan": "O at 2.09, O at 2.16, O at 2.19, O at 2.25, O at 2.26, O at 2.33 Å", "the_host_cells_atoms_by_number_of_bonds_in_r2scan": {"In": {"5": 12, "6": 27, "7": 3}, "O": {"3": 9, "4": 54}}, "structure_before_relaxing_made_from_the_r2scan_host": {"lattice_angstrom": [[11.157, -0.24, 0.018], [-0.244, 11.034, -0.193], [0.017, -0.194, 11.084]], "positions_angstrom": {"In1": [0.47, 8.95, 3.51], "In2": [3.55, 8.64, 10.26], "In3": [1.09, 5.48, 7.4], "In4": [9.21, 4.5, 9.95], "In5": [7.95, 6.46, 6.85], "In6": [1.01, 10.67, 9.83], "In7": [0.86, 4.03, 4.41], "In8": [8.56, 1.21, 9.35], "In9": [11.67, 1.39, 7.48], "In10": [6.11, 6.5, 10.21], "In11": [6.25, 3.25, 8.93], "In12": [3.61, 3.58, 2.26], "In13": [5.99, 6.28, 3.59], "In14": [4.14, 3.35, 5.49], "In15": [9.55, 10.64, 0.84], "In16": [5.46, 0.88, 3.47], "In17": [9.49, 3.65, 6.98], "In18": [9.84, 6.18, 4.03], "In19": [6.58, 3.97, 1.04], "In20": [2.51, 0.36, 5.22], "In21": [7.52, 0.49, 6.23], "In22": [6.46, 9.7, 0.56], "In23": [8.75, 7.3, 1.02], "In24": [5.17, 8.95, 5.55], "In25": [7.95, 8.87, 3.91], "In26": [1.12, 2.9, 10.88], "In27": [4.37, 0.89, 0.36], "In28": [7.74, 9.24, 8.67], "In29": [1.61, 0.7, 2.09], "In30": [5.0, 0.0, 8.32], "In31": [10.63, 7.41, 9.22], "In32": [3.22, 5.49, 10.63], "In33": [4.6, 6.03, 7.37], "In34": [2.7, 6.57, 4.72], "In35": [7.37, 3.56, 4.64], "In36": [2.17, 9.01, 7.15], "In37": [3.51, 8.71, 2.14], "In38": [9.76, 3.06, 2.04], "In39": [10.11, 0.87, 4.12], "In40": [3.2, 2.87, 8.47], "In41": [10.21, 9.56, 6.38], "O42": [4.48, 7.74, 3.77], "O43": [10.48, 7.41, 2.28], "O44": [2.34, 7.29, 11.41], "O45": [11.59, 2.15, 3.17], "O46": [0.45, 10.48, 7.79], "O47": [2.77, 2.06, 6.6], "O48": [2.87, 4.49, 3.97], "O49": [7.67, 5.64, 0.16], "O50": [9.03, -0.25, 7.83], "O51": [0.63, 6.06, 5.23], "O52": [3.76, 10.48, 6.22], "O53": [8.0, 10.67, 10.46], "O54": [8.98, 1.17, 2.35], "O55": [1.64, 1.67, 9.26], "O56": [5.71, 4.85, 5.12], "O57": [0.26, 1.12, 0.41], "O58": [8.79, 10.46, 4.99], "O59": [6.82, 1.4, 8.03], "O60": [1.27, 7.44, 8.21], "O61": [9.19, 7.98, 7.71], "O62": [7.86, 4.43, 8.14], "O63": [9.8, 8.12, 4.79], "O64": [3.57, 1.82, 3.9], "O65": [5.04, 8.04, 0.63], "O66": [2.92, 9.96, 8.8], "O67": [5.2, 10.19, 10.09], "O68": [8.83, 2.22, 5.49], "O69": [5.4, 2.26, 1.7], "O70": [1.91, 7.46, 2.98], "O71": [3.68, 7.68, 6.34], "O72": [5.12, 5.07, 2.12], "O73": [2.73, 2.16, 1.0], "O74": [2.94, 5.16, 6.44], "O75": [2.05, 4.72, 1.01], "O76": [7.92, 3.87, 2.69], "O77": [4.59, 1.72, 9.54], "O78": [6.85, 7.59, 5.31], "O79": [4.83, 3.87, 7.57], "O80": [2.47, 10.46, 0.33], "O81": [7.9, 6.83, 2.96], "O82": [4.1, 6.83, 9.28], "O83": [-0.35, 10.62, 2.59], "O84": [10.3, 5.34, 8.24], "O85": [6.23, 9.78, 7.26], "O86": [6.24, 10.34, 4.36], "O87": [10.07, 2.36, 8.57], "O88": [10.81, 4.73, 2.88], "O89": [7.68, 2.82, 10.48], "O90": [2.0, 4.4, 9.26], "O91": [10.4, 3.61, 0.18], "O92": [8.73, 5.08, 5.48], "O93": [10.6, 9.11, 10.46], "O94": [0.36, 3.59, 6.43], "O95": [6.38, 6.82, 8.09], "O96": [7.57, 8.02, 10.38], "O97": [6.04, 2.02, 5.14], "O98": [8.12, 9.28, 1.8], "O99": [5.14, -0.52, 1.96], "O100": [1.11, 9.32, 5.44], "O101": [5.18, 4.52, 10.42], "O102": [0.42, 0.77, 5.58], "O103": [10.32, 6.18, 10.9], "O104": [2.32, 10.29, 3.16], "Ga105": [0.74, 6.39, 1.38]}}, "gap_in_hse06_ev": 2.2, "gap_in_r2scan_ev": 1.2, "levels": [{"charges": "+1/0", "above_valence_edge_in_hse06_ev": 0.76, "below_conduction_edge_in_hse06_ev": 1.44, "above_valence_edge_in_r2scan_ev": 0.08, "notes_on_hse06": ["Here a carrier lies mainly on the film's atoms beyond the defect's first neighbours at charge +1, in a trap that the film has anyway or that the defect made."]}, {"charges": "0/−1", "above_valence_edge_in_hse06_ev": null, "below_conduction_edge_in_hse06_ev": null, "notes_on_hse06": ["Here there is no value, as a carrier is spread over the cell at charge −1."]}, {"charges": "−1/−2", "above_valence_edge_in_hse06_ev": null, "below_conduction_edge_in_hse06_ev": null, "notes_on_hse06": ["Here there is no value, as a carrier is spread over the cell at charge −1 and −2."]}], "states_in_hse06": [{"charge": "+1", "unpaired_electrons": 1, "carriers": "some trapped elsewhere in the film", "lowest_of_the_charges_tried_at_fermi_levels": "below 0.76 eV", "formation_energy_in_r2scan_ev": -0.3, "correction_included_in_hse06_ev": 0.07, "bonds_of_the_added_Ga": "O at 1.84, O at 1.87, O at 1.88, O at 1.88 Å", "atoms_with_most_spin": [{"atom": "O93", "spin": 0.91, "from_the_added_atom_angstrom": 3.6, "bonds": "In at 2.25, In at 2.30, In at 2.39 Å"}], "other_minima": [{"uncorrected_energy_over_this_in_hse06_ev": 0.31, "unpaired_electrons": 1}], "unpaired_electrons_tried_in_either_method": [1], "starts": {"HSE06": 4, "r²SCAN": 17}, "largest_force_ev_per_angstrom": 0.01, "relaxed_positions_of_atoms_that_moved_over_0.15_angstrom": {"In2": [3.54, 8.77, 10.45], "In3": [0.99, 5.36, 7.06], "In5": [7.77, 6.36, 6.85], "In7": [0.93, 4.03, 4.19], "In9": [11.71, 1.56, 7.33], "In10": [5.92, 6.41, 10.4], "In12": [3.48, 4.2, 1.81], "In14": [4.1, 3.55, 5.39], "In15": [9.5, 10.74, 1.02], "In16": [5.51, 1.08, 3.48], "In19": [6.47, 3.98, 0.91], "In20": [2.65, 0.51, 5.27], "In26": [0.92, 2.79, 10.67], "In27": [4.33, 1.1, 0.37], "In28": [7.64, 9.12, 8.72], "In31": [10.68, 7.38, 8.94], "In32": [2.22, 5.97, 9.99], "In33": [4.5, 6.02, 7.54], "In34": [2.67, 6.79, 4.69], "In36": [2.22, 8.85, 7.2], "In37": [3.74, 9.06, 2.46], "In38": [9.47, 3.14, 1.86], "In39": [10.23, 0.87, 4.27], "In41": [10.04, 9.49, 6.49], "O43": [10.64, 7.25, 2.2], "O44": [1.66, 7.79, 10.95], "O45": [11.96, 1.84, 3.59], "O46": [0.3, 9.49, 8.04], "O47": [2.62, 2.19, 6.6], "O48": [2.88, 4.67, 3.75], "O50": [9.05, -0.39, 7.98], "O51": [0.64, 6.02, 5.02], "O54": [9.11, 1.25, 2.5], "O55": [1.56, 1.45, 9.12], "O56": [5.77, 4.83, 4.98], "O60": [1.46, 7.02, 8.24], "O61": [9.02, 7.87, 7.68], "O64": [3.71, 1.91, 4.11], "O65": [4.85, 8.23, 0.82], "O69": [5.19, 2.45, 1.69], "O70": [2.08, 7.71, 2.72], "O71": [3.84, 7.68, 6.52], "O72": [5.17, 5.39, 1.89], "O73": [2.53, 2.54, 0.92], "O74": [2.95, 5.22, 6.3], "O75": [1.88, 5.37, 0.84], "O76": [7.68, 3.8, 2.6], "O80": [2.47, 10.73, 0.38], "O82": [4.01, 6.84, 9.5], "O84": [10.32, 5.29, 8.1], "O88": [10.49, 4.39, 3.09], "O90": [1.77, 4.16, 9.11], "O93": [10.48, 9.07, 10.61], "O94": [0.27, 3.56, 6.19], "O95": [6.31, 6.72, 8.22], "O96": [7.32, 8.03, 10.47], "O97": [6.22, 2.01, 5.17], "O99": [5.23, -0.3, 2.01], "O100": [1.62, 8.62, 5.28], "O101": [5.24, 4.38, 10.32], "O102": [0.51, 0.3, 5.88], "O103": [10.14, 6.36, 10.63], "O104": [2.35, 10.47, 3.25], "Ga105": [1.05, 6.98, 1.35]}}, {"charge": "0", "unpaired_electrons": 0, "lowest_of_the_charges_tried_at_fermi_levels": "above 0.76 eV", "formation_energy_in_r2scan_ev": -0.23, "bonds_of_the_added_Ga": "O at 1.84, O at 1.87, O at 1.87, O at 1.89 Å", "other_minima": [{"uncorrected_energy_over_this_in_hse06_ev": 0.4, "unpaired_electrons": 0}], "unpaired_electrons_tried_in_either_method": [0], "starts": {"HSE06": 3, "r²SCAN": 9}, "largest_force_ev_per_angstrom": 0.019, "relaxed_positions_of_atoms_that_moved_over_0.15_angstrom": {"In2": [3.55, 8.78, 10.46], "In3": [0.95, 5.42, 7.07], "In4": [9.16, 4.62, 9.87], "In7": [0.93, 4.02, 4.21], "In9": [11.7, 1.53, 7.32], "In10": [5.94, 6.42, 10.37], "In12": [3.5, 4.2, 1.83], "In14": [4.07, 3.54, 5.39], "In16": [5.54, 1.07, 3.49], "In20": [2.67, 0.49, 5.27], "In24": [5.27, 8.92, 5.68], "In26": [0.96, 2.84, 10.7], "In27": [4.34, 1.1, 0.38], "In31": [10.72, 7.58, 9.1], "In32": [2.25, 5.97, 9.99], "In33": [4.52, 6.0, 7.52], "In34": [2.68, 6.78, 4.7], "In36": [2.24, 8.86, 7.2], "In37": [3.76, 9.03, 2.46], "In38": [9.49, 3.07, 1.83], "In39": [10.24, 0.83, 4.19], "In41": [10.06, 9.48, 6.46], "O42": [4.53, 7.75, 3.92], "O43": [10.67, 7.21, 2.21], "O44": [1.73, 7.74, 10.98], "O45": [11.97, 1.83, 3.57], "O46": [0.35, 9.56, 7.94], "O47": [2.63, 2.17, 6.59], "O48": [2.88, 4.66, 3.76], "O51": [0.63, 6.01, 5.0], "O54": [9.13, 1.17, 2.41], "O55": [1.55, 1.47, 9.12], "O56": [5.76, 4.79, 4.98], "O60": [1.43, 7.05, 8.28], "O64": [3.73, 1.89, 4.12], "O65": [4.87, 8.22, 0.81], "O67": [5.15, 10.31, 10.2], "O69": [5.25, 2.43, 1.69], "O70": [2.1, 7.67, 2.72], "O71": [3.86, 7.67, 6.53], "O72": [5.19, 5.37, 1.92], "O73": [2.59, 2.54, 0.92], "O75": [1.88, 5.32, 0.83], "O76": [7.71, 3.77, 2.59], "O80": [2.49, 10.74, 0.38], "O82": [4.03, 6.85, 9.47], "O84": [10.26, 5.3, 8.05], "O88": [10.49, 4.35, 3.08], "O90": [1.78, 4.17, 9.11], "O94": [0.3, 3.57, 6.21], "O95": [6.33, 6.66, 8.21], "O96": [7.34, 8.04, 10.46], "O97": [6.26, 1.98, 5.17], "O99": [5.25, -0.33, 2.03], "O100": [1.65, 8.61, 5.26], "O101": [5.24, 4.39, 10.33], "O102": [0.52, 0.31, 5.83], "O103": [10.18, 6.33, 10.64], "O104": [2.37, 10.45, 3.25], "Ga105": [1.06, 6.94, 1.35]}}, {"charge": "−1", "unpaired_electrons": 1, "carriers": "some spread over the cell", "bonds_of_the_added_Ga": "O at 1.84, O at 1.87, O at 1.87, O at 1.89 Å", "atoms_with_most_spin": [{"atom": "In37", "spin": 0.02, "from_the_added_atom_angstrom": 3.6, "bonds": "O at 2.08, O at 2.14, O at 2.15, O at 2.16, O at 2.18 Å"}], "other_minima": [{"uncorrected_energy_over_this_in_hse06_ev": 0.19, "unpaired_electrons": 1}], "unpaired_electrons_tried_in_either_method": [1], "starts": {"HSE06": 3, "r²SCAN": 19}, "largest_force_ev_per_angstrom": 0.007, "relaxed_positions_of_atoms_that_moved_over_0.15_angstrom": {"In2": [3.55, 8.78, 10.46], "In3": [0.95, 5.41, 7.07], "In4": [9.16, 4.62, 9.87], "In7": [0.93, 4.01, 4.21], "In9": [11.7, 1.53, 7.32], "In10": [5.94, 6.43, 10.38], "In12": [3.5, 4.19, 1.83], "In14": [4.08, 3.53, 5.39], "In16": [5.54, 1.07, 3.49], "In20": [2.67, 0.48, 5.27], "In24": [5.27, 8.93, 5.67], "In26": [0.96, 2.84, 10.7], "In27": [4.34, 1.1, 0.38], "In31": [10.73, 7.58, 9.1], "In32": [2.25, 5.97, 9.98], "In33": [4.52, 6.0, 7.53], "In34": [2.68, 6.77, 4.7], "In36": [2.24, 8.85, 7.2], "In37": [3.77, 9.02, 2.46], "In38": [9.49, 3.07, 1.83], "In39": [10.24, 0.83, 4.2], "In41": [10.07, 9.48, 6.46], "O42": [4.54, 7.75, 3.92], "O43": [10.67, 7.21, 2.21], "O44": [1.73, 7.73, 10.98], "O45": [11.97, 1.83, 3.58], "O46": [0.36, 9.56, 7.94], "O47": [2.63, 2.17, 6.59], "O48": [2.88, 4.65, 3.76], "O51": [0.63, 6.01, 5.01], "O54": [9.12, 1.16, 2.41], "O55": [1.55, 1.47, 9.12], "O56": [5.76, 4.79, 4.98], "O60": [1.43, 7.06, 8.28], "O64": [3.73, 1.89, 4.11], "O65": [4.88, 8.21, 0.81], "O67": [5.15, 10.3, 10.19], "O69": [5.25, 2.43, 1.7], "O70": [2.11, 7.66, 2.72], "O71": [3.87, 7.67, 6.53], "O72": [5.19, 5.38, 1.92], "O73": [2.6, 2.54, 0.92], "O75": [1.88, 5.32, 0.83], "O76": [7.71, 3.77, 2.6], "O80": [2.49, 10.74, 0.38], "O82": [4.03, 6.86, 9.47], "O84": [10.25, 5.31, 8.05], "O88": [10.49, 4.34, 3.08], "O90": [1.77, 4.17, 9.1], "O94": [0.3, 3.56, 6.21], "O95": [6.33, 6.67, 8.22], "O96": [7.35, 8.04, 10.46], "O97": [6.25, 1.98, 5.18], "O99": [5.25, -0.32, 2.02], "O100": [1.65, 8.6, 5.26], "O101": [5.24, 4.4, 10.33], "O102": [0.52, 0.31, 5.83], "O103": [10.18, 6.33, 10.64], "O104": [2.37, 10.44, 3.25], "Ga105": [1.07, 6.94, 1.35]}}, {"charge": "−2", "unpaired_electrons": 0, "carriers": "some spread over the cell", "bonds_of_the_added_Ga": "O at 1.84, O at 1.87, O at 1.87, O at 1.89 Å", "other_minima": [{"uncorrected_energy_over_this_in_hse06_ev": 0.17, "unpaired_electrons": 0}], "unpaired_electrons_tried_in_either_method": [0, 2], "starts": {"HSE06": 2, "r²SCAN": 33}, "largest_force_ev_per_angstrom": 0.013, "relaxed_positions_of_atoms_that_moved_over_0.15_angstrom": {"In2": [3.55, 8.79, 10.46], "In3": [0.95, 5.41, 7.07], "In4": [9.17, 4.62, 9.86], "In7": [0.93, 4.01, 4.21], "In9": [11.7, 1.52, 7.32], "In10": [5.94, 6.43, 10.4], "In12": [3.51, 4.2, 1.82], "In14": [4.08, 3.53, 5.39], "In16": [5.54, 1.07, 3.49], "In20": [2.67, 0.48, 5.26], "In24": [5.27, 8.93, 5.66], "In26": [0.97, 2.84, 10.71], "In27": [4.34, 1.1, 0.38], "In31": [10.73, 7.58, 9.1], "In32": [2.26, 5.97, 9.98], "In33": [4.53, 6.0, 7.53], "In34": [2.69, 6.77, 4.7], "In36": [2.25, 8.85, 7.2], "In37": [3.77, 9.02, 2.45], "In38": [9.49, 3.07, 1.83], "In39": [10.23, 0.83, 4.2], "In41": [10.07, 9.48, 6.46], "O42": [4.54, 7.75, 3.92], "O43": [10.67, 7.22, 2.21], "O44": [1.74, 7.73, 10.98], "O45": [11.97, 1.83, 3.57], "O46": [0.36, 9.56, 7.94], "O47": [2.64, 2.17, 6.58], "O48": [2.88, 4.65, 3.76], "O51": [0.63, 6.01, 5.01], "O54": [9.12, 1.16, 2.42], "O55": [1.55, 1.47, 9.12], "O56": [5.76, 4.8, 4.98], "O60": [1.43, 7.06, 8.27], "O63": [9.94, 8.15, 4.74], "O64": [3.72, 1.88, 4.1], "O65": [4.89, 8.2, 0.8], "O67": [5.16, 10.3, 10.18], "O69": [5.26, 2.44, 1.7], "O70": [2.11, 7.65, 2.72], "O71": [3.88, 7.67, 6.53], "O72": [5.2, 5.39, 1.91], "O73": [2.6, 2.53, 0.91], "O75": [1.88, 5.31, 0.82], "O76": [7.71, 3.78, 2.6], "O80": [2.49, 10.73, 0.37], "O82": [4.03, 6.86, 9.46], "O84": [10.25, 5.31, 8.04], "O88": [10.5, 4.35, 3.07], "O90": [1.76, 4.18, 9.09], "O94": [0.29, 3.56, 6.2], "O95": [6.34, 6.68, 8.22], "O96": [7.36, 8.04, 10.47], "O97": [6.23, 1.99, 5.19], "O99": [5.25, -0.32, 2.02], "O100": [1.66, 8.59, 5.26], "O101": [5.24, 4.4, 10.33], "O102": [0.52, 0.3, 5.82], "O103": [10.19, 6.33, 10.64], "O104": [2.36, 10.43, 3.24], "Ga105": [1.07, 6.93, 1.34]}}]}